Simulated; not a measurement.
{"formula": "C24H22FeN4O2", "space_group": "P-1", "property": "relaxed structure and formation energy", "method": {"name": "r²SCAN+rVV10", "program": "dft", "known_error": "On molecular and organic crystals with hydrogen in our tests, none with a Hubbard U, it put 14 formation energies 0.1 eV per atom below their measured enthalpies, and made volumes 5% too small, on average. Its competing phases and elements may have used any of our builds. Put on one zero, their energies agreed within 0.13 meV per atom in nine of ten, but about one magnetic run in fifty ended in another state."}, "notes": ["The hull is built from a list of measured and predicted phases of these elements, in the same method. Most of those were relaxed by a learned potential and then loosely by DFT, which in a few left the potential's cell as it was.", "In our tests the cohesive energies of 22 transition metals missed by 0.4 eV per atom on average, and a compound carries its elements' errors in proportion.", "The formation energy leaves out zero-point energy, which matters with so much hydrogen, and in our tests those of compounds rich in N–H bonds lay 0.06 to 0.19 eV per atom below their measured enthalpies.", "The cohesive energy is relative to free atoms, and not to free molecules.", "An organic compound can lie far above the hull and still keep, since its bonds change only over high barriers.", "The groups are judged by their atoms' distances, and leave out bonds to metals.", "A label such as N1 counts that element's sites, in the structure's order.", "The formation energy is relative to N₂ molecules, H₂ molecules, ferromagnetic bcc Fe, graphite and O₂ molecules.", "Our list of phases has no other structure of this formula, so none was compared.", "In a crystal of molecules, the gap in r²SCAN+rVV10 was typically 35 to 45% narrower than by G₀W₀ in our tests."], "values": {"formation_energy_eV_per_atom": -0.08, "energy_above_hull_meV_per_atom": 198, "cohesive_energy_eV_per_atom": 5.1, "band_gap_eV": 2.8, "gap_is_direct": false, "least_direct_gap_eV": 2.82, "density_g_per_cm3": 1.6, "volume_Å3_per_atom": 8.92, "magnetic_order": "none", "covalent_groups_of_non_metals_per_formula_unit": {"C12H11N2O": 2}, "dimensions_of_bonding": 0, "is_polar": false, "nearest_neighbours_Å": {"N–H": 1.03, "H–C": 1.08, "C–O": 1.24, "N–C": 1.34, "C–C": 1.39, "Fe–C": 2.02}, "neighbours": {"N1": "1 H at 1.03 Å and 2 C at 1.35 and 1.45 Å (C–N–C 120°)", "N2": "2 C at 1.34 Å (118° apart)", "H1": "1 N at 1.03 Å, facing 1 N at 1.92 Å (N–H···N 160°)", "H2, H3, H4, H5, H6, H7, H8, H9, H10 and H11": "1 C at 1.08 to 1.09 Å", "Fe": "10 C (2 at 2.02, 4 at 2.03 and 4 at 2.04 Å)", "C1": "3 C (1 at 1.43, 1 at 1.44 and 1 at 1.48 Å) and 1 Fe at 2.02 Å", "C2, C3, C6 and C7": "1 H at 1.08 Å, 2 C at 1.42 to 1.44 Å (C–C–C 108°) and 1 Fe at 2.03 to 2.04 Å", "C4": "1 O at 1.24 Å, 1 N at 1.35 Å and 1 C at 1.48 Å", "C5": "2 H at 1.09 Å (109° apart), 1 N at 1.45 Å and 1 C at 1.51 Å (N–C–C 111°)", "C8 and C11": "1 H at 1.09 Å, 1 N at 1.34 Å and 1 C at 1.39 Å (N–C–C 123 to 124°)", "C9 and C12": "1 H at 1.08 to 1.09 Å and 2 C at 1.39 Å (C–C–C 119°)", "C10": "3 C (2 at 1.39 and 1 at 1.51 Å)", "O": "1 C at 1.24 Å"}, "lowest_mixture_of_other_formulas": [{"formula": "C", "share_of_atoms": 0.412}, {"formula": "NH3", "space_group": "P2_13", "share_of_atoms": 0.252, "formation_energy_eV_per_atom": -0.365, "structure_is_from": "the Materials Project"}, {"formula": "CH4", "space_group": "I-43m", "share_of_atoms": 0.204, "formation_energy_eV_per_atom": -0.258, "structure_is_from": "the Materials Project"}, {"formula": "NH3·H2O", "space_group": "Pbca", "share_of_atoms": 0.088, "formation_energy_eV_per_atom": -0.675}, {"formula": "Fe3O4", "space_group": "Fd-3m", "share_of_atoms": 0.044, "formation_energy_eV_per_atom": -1.677, "structure_is_from": "the Materials Project"}], "energy_above_that_mixture_meV_per_atom": 198}, "structure": {"cell": {"a": 6.317, "b": 7.755, "c": 9.729, "alpha": 84.7, "beta": 88.94, "gamma": 85.15}, "sites": [["N", "2i", 0.0527, 0.8865, 0.3684], ["N", "2i", 0.2757, 0.3377, 0.6846], ["H", "2i", 0.0621, 0.1785, 0.6731], ["H", "2i", 0.0661, 0.6618, 0.1273], ["H", "2i", 0.0853, 0.6948, 0.5296], ["H", "2i", 0.1769, 0.4731, 0.3478], ["H", "2i", 0.181, 0.5396, 0.803], ["H", "2i", 0.2337, 0.269, 0.0686], ["H", "2i", 0.2528, 0.8654, 0.5385], ["H", "2i", 0.3216, 0.0052, 0.7967], ["H", "2i", 0.4069, 0.8312, 0.0442], ["H", "2i", 0.4004, 0.1494, 0.5617], ["H", "2i", 0.475, 0.3254, 0.2222], ["Fe", "1a", 0, 0, 0], ["C", "2i", 0.005, 0.8908, 0.819], ["C", "2i", 0.0763, 0.2243, 0.0726], ["C", "2i", 0.0823, 0.739, 0.0302], ["C", "2i", 0.1253, 0.0286, 0.2984], ["C", "2i", 0.1868, 0.7813, 0.4693], ["C", "2i", 0.2159, 0.924, 0.8562], ["C", "2i", 0.2626, 0.8298, 0.9863], ["C", "2i", 0.3122, 0.4802, 0.7453], ["C", "2i", 0.3297, 0.5281, 0.3378], ["C", "2i", 0.3628, 0.6788, 0.3985], ["C", "2i", 0.435, 0.2619, 0.6136], ["C", "2i", 0.4948, 0.4464, 0.2654], ["O", "2i", 0.2908, 0.0897, 0.3289]], "relaxed_in": "r²SCAN+rVV10", "before_relaxation": {"source": "a measured one from the Crystallography Open Database", "space_group": "P-1", "cell": {"a": 6.386, "b": 7.882, "c": 9.987, "alpha": 85.31, "beta": 89.53, "gamma": 84.83}, "sites": [["N", "2i", 0.0573, 0.8875, 0.3615], ["N", "2i", 0.2761, 0.3381, 0.6824], ["H", "2i", 0.0681, 0.1431, 0.656], ["H", "2i", 0.0746, 0.6663, 0.1069], ["H", "2i", 0.1016, 0.7082, 0.5166], ["H", "2i", 0.2012, 0.4861, 0.3461], ["H", "2i", 0.2032, 0.5366, 0.7869], ["H", "2i", 0.2143, 0.2667, 0.0746], ["H", "2i", 0.2481, 0.8621, 0.5229], ["H", "2i", 0.306, 0.0015, 0.8039], ["H", "2i", 0.3955, 0.8303, 0.033], ["H", "2i", 0.4126, 0.1611, 0.5733], ["H", "2i", 0.4794, 0.3444, 0.2324], ["Fe", "1a", 0, 0, 0], ["C", "2i", 0.0048, 0.8941, 0.8208], ["C", "2i", 0.073, 0.2212, 0.0765], ["C", "2i", 0.0854, 0.7419, 0.0222], ["C", "2i", 0.1249, 0.0281, 0.2946], ["C", "2i", 0.1883, 0.7858, 0.4621], ["C", "2i", 0.2121, 0.9261, 0.8569], ["C", "2i", 0.2611, 0.8321, 0.982], ["C", "2i", 0.3136, 0.4809, 0.7381], ["C", "2i", 0.3339, 0.5316, 0.3388], ["C", "2i", 0.3651, 0.6818, 0.3956], ["C", "2i", 0.437, 0.2612, 0.6156], ["C", "2i", 0.4974, 0.4482, 0.2713], ["O", "2i", 0.2871, 0.0896, 0.3257]]}}, "measured": ["Measured at 193 K: a = 6.386 Å, b = 7.882 Å, c = 9.987 Å, α = 85.31°, β = 89.53° and γ = 84.83° (Acta Crystallographica C, 2006; COD 2015643). The relaxed volume is 5.2% smaller. In the measured cell, the relaxed fractional coordinates put every atom but H within 0.09 Å of its measured place, and every H within 0.34 Å. A measured place of H is often rough, above all where it was found with X-rays, which hardly see H and put it too near the atom that it is bonded to."], "notes_on_the_results": {"notes": ["DFT reaches this structure both by itself and after a learned potential has taken the relaxation's first steps. No distortion of lower symmetry was looked for, except any that an order of spins or orbitals brings, so the crystal may be unstable against one.", "Its volume ends 5% smaller than in the measured structure from which it began. The calculation leaves out thermal and zero-point expansion.", "The strongest bonds, judged by their lengths, form separate FeC₂₄O₂N₄H₂₂ groups, and the shortest contact between those is N–H at 1.92 Å. Between atoms other than H it is N–N at 2.90 Å.", "No moments survive from a start with parallel spins.", "The band gap is indirect, from the zone-boundary point k = (0, 0, 0.5) to the zone-boundary point k = (0, 0.5, 0). The least direct gap lies at the zone-boundary point k = (0, 0.5, 0). Here k is in the reciprocal axes of the conventional cell."]}, "run_times": {"relaxation_and_ground_state": ["The learned potential PET-OMat, first guess at the structure, which DFT may not use (53 atoms): 24 s on 4 vCPUs (AMD EPYC).", "r²SCAN+rVV10 single point, 2 runs (53 atoms, 18 k-points, spin-polarised): 8 to 11 s each on 16 vCPUs (AMD EPYC).", "r²SCAN+rVV10 relaxation, 5 runs (53 atoms): from 15 s (12 k-points, 11 steps) to 31 s (18 k-points, 16 steps) on 16 vCPUs (AMD EPYC), summing to 1.7 min.", "r²SCAN+rVV10 single point with band energies, 2 runs (53 atoms, 24 k-points): 12 s (bands at 29 k-points) and 15 s (bands at 106 k-points) on 16 vCPUs (AMD EPYC).", "Together these used 41 vCPU-minutes."]}}